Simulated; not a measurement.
{"material": "amorphous Al₅₆Nb₄₄ oxide", "family": "amorphous high-κ oxides", "design": {"base": "Al", "second": "Nb", "second_percent": 44, "third": null, "third_percent": 0, "fourth": null, "fourth_percent": 0, "nitrogen": 0}, "nominal_atomic_percent": {"Al": 19.05, "Nb": 14.97, "O": 65.99}, "method": "One cell of this glass, which learned potentials quenched from the melt and DFT then relaxed. One cell's values scatter about the glass's. Springs kept the hot anions from pairing. So fast a quench leaves more disorder than a real glass has, and the composition may really crystallise or unmix. VASP then calculated the cells in r²SCAN+rVV10 at one k-point, without spin. A cell counts as relaxed if no force is over 0.15 eV/Å. A learned potential proposes how the ions follow a strain or a field, and directions in which it slides are pinned. That can leave one cell's modulus a fifth too high. The moduli are Voigt's averages, an upper bound. Neighbours are counted within 1.32 times the cation's usual distance to its three nearest anions, and their means are over the cations. The mean bond length averages each kind of bond's median. The formation energy is from the elements' crystals and molecules, whose runs had their own cutoff and k-meshes, with no correction. The electrons' responses are plain r²SCAN's. The spectrum is of independent electrons on a finer mesh, with the empty bands raised by HSE06's shift. Tauc's line is fitted where α is 30,000 to 200,000 per cm, and no gap is given where it ends well below the cells' lowest transitions. The index is at 633 nm, from ε∞ in a finite field, with that spectrum's dispersion.", "check_against_measurements": {"summary": "Against measurements on dense films and bulk glasses of oxides and oxynitrides, this method's mean error, and its root-mean-square error in a change, were: density 1% low and 5% (45 cases); Young's modulus 18% low and 21% (29 cases); index 1% high and 3% (34 cases); dielectric constant κ 3% low and 37% (76 cases); Tauc gap 13% low and 23% (31 cases, and 1 with no value). Over amorphous materials of all sorts, they were 1% high and 2% for 50 bond lengths, and 1% high and 13% for 53 coordination numbers. No formation energy or thermal conductivity was compared.", "properties": {"density": {"bar": "met", "least_change_taken_as_resolved": "12%"}, "Young's modulus": {"bar": "missed, with an error in a change of 21% (23% among films), against a bar of 11% and 64% for predicting no change", "least_change_taken_as_resolved": "26%"}, "refractive index": {"bar": "missed, with an error in a change of 4.1% among films, against a bar of 3.5% and 19% for predicting no change", "least_change_taken_as_resolved": "7%"}, "dielectric constant κ": {"bar": "missed, with an error in a change of 37% (45% among films), against a bar of 15% and 90% for predicting no change", "least_change_taken_as_resolved": "57%"}, "Tauc gap": {"bar": "missed, with an error in a change of 23%, against a bar of 9% and 39% for predicting no change", "least_change_taken_as_resolved": "26%"}, "mean bond length": {"bar": "missed, with an error in a change of 2.7% among films, against a bar of 2% and 22% for predicting no change", "least_change_taken_as_resolved": "4%"}, "mean coordination number": {"bar": "missed, with an error in a change of 13% (15% among films), against a bar of 10% and 69% for predicting no change", "least_change_taken_as_resolved": "17%"}}}, "atoms_in_the_cell": {"Al": 19, "Nb": 15, "O": 66}, "density_g_per_cm3": 3.893, "youngs_modulus_gpa": 118.798, "mean_coordination": 5.059, "mean_bond_length_angstrom": 1.888, "formation_energy_ev_per_atom": -3.024, "static_dielectric_constant": 13.069, "refractive_index": 1.938, "tauc_gap_ev": 4.619, "bulk_modulus_gpa": 92.817, "shear_modulus_gpa": 46.165, "electronic_dielectric_constant": 3.613, "hse06_gap_between_levels_at_gamma_ev": 4.361, "failures": [], "structure_from_the_learned_potential": {"cubic_cell_side_angstrom": 10.798, "positions_angstrom": {"Al": [[0.005, 5.826, 6.34], [6.956, 1.95, 8.41], [3.964, 9.758, 8.696], [6.823, 10.309, 10.346], [5.717, 5.128, 4.457], [9.103, 4.339, 7.598], [8.307, 9.691, 8.132], [9.776, 1.614, 4.168], [8.627, 4.843, 4.313], [2.638, 5.06, 5.1], [0.971, 9.392, 8.365], [2.184, 1.066, 9.484], [7.302, 2.439, 5.677], [7.01, 7.474, 3.652], [10.291, 7.301, 9.136], [1.337, 4.029, 8.029], [1.935, 5.745, 2.295], [8.091, 10.116, 5.282], [9.877, 7.84, 4.276]], "Nb": [[9.747, 3.982, 1.806], [3.753, 5.879, 8.163], [9.937, 0.751, 0.324], [5.089, 5.737, 1.16], [2.331, 8.083, 5.304], [2.576, 8.234, 0.03], [1.308, 10.393, 2.538], [5.022, 2.206, 0.484], [5.778, 7.619, 9.606], [3.352, 2.483, 3.836], [4.159, 2.276, 7.48], [5.722, 8.395, 6.091], [7.602, 4.623, 10.205], [10.231, 1.406, 7.425], [9.221, 8.396, 1.273]], "O": [[10.761, 9.792, 1.086], [4.023, 8.65, 4.954], [9.962, 8.906, 8.371], [7.646, 2.853, 9.789], [2.151, 5.353, 8.874], [8.481, 6.707, 4.378], [1.77, 7.012, 1.082], [4.64, 2.507, 2.41], [9.199, 2.244, 1.21], [4.16, 4.241, 7.326], [9.522, 0.969, 9.37], [6.767, 6.433, 0.039], [1.445, 9.211, 3.928], [7.595, 8.094, 2.092], [6.15, 0.814, 0.584], [7.379, 8.623, 9.374], [3.636, 1.916, 5.626], [10.517, 3.321, 8.127], [4.852, 9.524, 7.217], [2.61, 9.594, 1.329], [5.954, 4.054, 0.612], [1.997, 3.678, 3.924], [8.439, 5.065, 2.48], [3.417, 1.607, 10.768], [0.907, 1.207, 10.787], [2.352, 9.95, 9.559], [3.645, 0.661, 8.28], [9.015, 0.079, 6.894], [9.341, 4.65, 0.008], [9.427, 9.476, 4.452], [1.879, 8.936, 6.882], [2.524, 0.929, 3.122], [3.697, 7.874, 9.041], [1.364, 4.675, 6.346], [1.119, 7.901, 9.475], [7.776, 5.143, 8.455], [0.89, 0.413, 8.09], [3.482, 5.065, 1.676], [0.272, 7.247, 5.433], [8.069, 1.131, 4.724], [8.398, 10.156, 0.464], [5.313, 2.457, 9.122], [6.663, 9.096, 4.46], [10.703, 1.685, 5.67], [8.281, 2.701, 7.194], [5.998, 6.685, 5.171], [5.925, 6.028, 2.864], [0.639, 4.653, 1.91], [7.482, 9.053, 6.683], [2.336, 2.646, 8.41], [9.557, 3.31, 3.74], [10.296, 7.63, 2.574], [10.286, 5.934, 8.026], [4.22, 4.348, 4.629], [5.685, 7.09, 7.758], [9.434, 7.27, 10.646], [7.18, 0.235, 8.771], [2.257, 6.36, 3.919], [5.199, 9.535, 10.025], [10.638, 0.792, 2.88], [4.783, 5.628, 9.708], [3.143, 6.505, 6.3], [4.427, 7.464, 0.613], [9.414, 4.842, 5.92], [7.056, 4.002, 4.805], [6.004, 1.92, 6.755]]}}, "structure_relaxed_by_dft": {"cubic_cell_side_angstrom": 10.811, "positions_angstrom": {"Al": [[0.001, 5.836, 6.348], [6.968, 1.953, 8.429], [3.968, 9.771, 8.7], [6.824, 10.319, 10.363], [5.728, 5.132, 4.462], [9.115, 4.346, 7.611], [8.319, 9.708, 8.147], [9.781, 1.611, 4.165], [8.642, 4.844, 4.312], [2.639, 5.06, 5.105], [0.977, 9.407, 8.369], [2.193, 1.073, 9.488], [7.316, 2.444, 5.69], [7.025, 7.485, 3.655], [10.303, 7.315, 9.148], [1.344, 4.033, 8.038], [1.931, 5.771, 2.289], [8.102, 10.126, 5.299], [9.894, 7.849, 4.274]], "Nb": [[9.763, 3.985, 1.805], [3.755, 5.897, 8.165], [9.952, 0.74, 0.317], [5.09, 5.749, 1.164], [2.337, 8.089, 5.301], [2.585, 8.258, 0.026], [1.313, 10.413, 2.545], [5.024, 2.211, 0.511], [5.777, 7.628, 9.622], [3.363, 2.48, 3.865], [4.172, 2.289, 7.51], [5.734, 8.4, 6.097], [7.606, 4.626, 10.221], [10.236, 1.408, 7.434], [9.23, 8.416, 1.271]], "O": [[10.775, 9.807, 1.068], [4.04, 8.643, 4.95], [9.974, 8.919, 8.376], [7.668, 2.85, 9.807], [2.154, 5.364, 8.877], [8.499, 6.711, 4.371], [1.784, 7.027, 1.072], [4.639, 2.514, 2.417], [9.231, 2.244, 1.199], [4.162, 4.249, 7.34], [9.532, 0.933, 9.363], [6.77, 6.444, 0.039], [1.456, 9.217, 3.931], [7.606, 8.11, 2.101], [6.153, 0.82, 0.578], [7.383, 8.635, 9.389], [3.669, 1.913, 5.643], [10.533, 3.325, 8.136], [4.877, 9.527, 7.237], [2.606, 9.621, 1.322], [5.956, 4.063, 0.613], [1.999, 3.661, 3.963], [8.446, 5.06, 2.48], [3.427, 1.62, 10.768], [0.909, 1.207, 10.785], [2.356, 9.966, 9.568], [3.643, 0.657, 8.284], [9.011, 0.077, 6.895], [9.352, 4.661, 0.005], [9.432, 9.48, 4.458], [1.89, 8.943, 6.886], [2.503, 0.944, 3.131], [3.691, 7.893, 9.048], [1.364, 4.687, 6.359], [1.118, 7.919, 9.484], [7.777, 5.139, 8.466], [0.89, 0.416, 8.09], [3.483, 5.082, 1.686], [0.274, 7.247, 5.428], [8.076, 1.134, 4.733], [8.402, 10.169, 0.469], [5.327, 2.464, 9.124], [6.677, 9.111, 4.471], [10.702, 1.688, 5.678], [8.3, 2.7, 7.211], [6.018, 6.689, 5.193], [5.936, 6.043, 2.875], [0.64, 4.669, 1.934], [7.493, 9.047, 6.7], [2.344, 2.653, 8.425], [9.575, 3.311, 3.737], [10.316, 7.654, 2.573], [10.294, 5.946, 8.035], [4.227, 4.358, 4.636], [5.672, 7.085, 7.778], [9.449, 7.29, 10.656], [7.184, 0.234, 8.785], [2.254, 6.365, 3.923], [5.197, 9.544, 10.038], [10.629, 0.766, 2.882], [4.776, 5.642, 9.732], [3.14, 6.506, 6.306], [4.437, 7.483, 0.611], [9.428, 4.844, 5.926], [7.069, 4.006, 4.815], [6.023, 1.929, 6.775]]}}, "run_times": ["melt and quench on the learned potential PET-MAD-S 1.6 (with VASP's single points, to correct its pressure), 6 runs (100 atoms): 3,961 to 5,962 s each on 4 vCPUs (Intel Xeon).", "r²SCAN+rVV10 relaxation in VASP, 6 runs (100 atoms): 253 to 2,005 s each on 16 vCPUs (AMD EPYC, Intel Xeon).", "r²SCAN response to a field in VASP, 4 runs (100 atoms): 1,147 to 3,046 s each on 16 vCPUs (AMD EPYC, Intel Xeon).", "r²SCAN+rVV10 force constants in VASP, 4 runs (100 atoms): 424 to 751 s each on 16 vCPUs (AMD EPYC, Intel Xeon).", "r²SCAN+rVV10 elastic constants in VASP, 6 runs (100 atoms): 616 to 2,523 s each on 16 vCPUs (AMD EPYC, Intel Xeon).", "HSE06 levels in VASP, 4 runs (100 atoms): 127 to 232 s each on 16 vCPUs (AMD EPYC, Intel Xeon).", "r²SCAN optical spectrum in VASP, 4 runs (100 atoms): 659 to 996 s each on 16 vCPUs (AMD EPYC)."]}